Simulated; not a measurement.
{"formula": "Ti3PdPt2ZnIn2", "space_group": "Amm2", "property": "plasma frequency and Fermi velocity", "method": {"name": "r²SCAN", "program": "The DFT code and BoltzTraP2 26.3.1", "known_error": "In our tests on 28 metals, its plasma frequencies missed the measured ones by 13% in the median and were mostly too high, most of all in the magnets Fe and FeSn, at 1.7 and 2.6 times the measured."}, "notes": ["BoltzTraP2 interpolated the bands from 5744 irreducible k-points. The sums over the Fermi surface are at 300 K, without spin–orbit coupling. The plasma frequency is Drude's, unscreened. All electrons are taken to have one mean free path λ, which isn't calculated. Correlations that make electrons heavier are left out.", "These are the figures of the magnetic order that is given, and can change much with that order.", "The remaining notes are on the crystal's structure and ground state.", "r²SCAN can give a metal moments that are too large, or that the real one lacks, and can choose the wrong order."], "caution": "Some of these results are doubtful; see the notes after them.", "values": {"plasma_frequency_eV": 1.99, "rms_fermi_velocity_1e5_m_per_s": 2.98, "resistivity_times_mean_free_path_1e-16_ohm_m2": 39.4, "lowest_plasma_frequency_eV": 0.63, "highest_plasma_frequency_eV": 3.27, "resistivity_times_mean_free_path_along_best_axis_1e-16_ohm_m2": 15.3, "resistivity_times_mean_free_path_along_worst_axis_1e-16_ohm_m2": 271}, "structure": {"cell": {"a": 2.988, "b": 13.078, "c": 7.644}, "sites": [["Ti", "2a", 0, 0, 0], ["Ti", "4d", 0, 0.184, 0.405], ["Pd", "2a", 0, 0, 0.5771], ["Pt", "4e", 0.5, 0.166, 0.1052], ["Zn", "2b", 0.5, 0, 0.3048], ["In", "4e", 0.5, 0.1403, 0.7471]], "relaxed_in": "r²SCAN", "starting_structure": "a calculated one from the Open Quantum Materials Database"}, "ground_state": {"method": "r²SCAN", "program": "dft", "energy_above_hull_meV_per_atom": 31, "magnetic_order": "antiferromagnetic"}, "notes_on_the_results": {"notes": ["The plasma frequency is 3.27 eV along a, 0.91 along c and 0.63 along b, with a root mean square of 1.99. On their own k-mesh, these sums have 0.28 states per eV and atom at the Fermi level.", "The resistivity times λ is 15.3 × 10⁻¹⁶ Ω m² along a, 143 along c and 271 along b, with a harmonic mean of 39.4.", "Its free electrons move almost only along one direction. Such a metal often opens a gap by a Peierls distortion, which needs a larger cell or less symmetry than the relaxation allows."]}, "run_times": {"this_property": ["r²SCAN single point with band energies, 30 runs (18 atoms, 300 k-points, spin-polarised): from 46 s (bands at 54 k-points) to 3.8 min (bands at 410 k-points) on 16 vCPUs, summing to 82 min.", "BoltzTraP2, band interpolation and Boltzmann transport, 5 runs (18 atoms): from 6 s (22 bands, 54 irreducible k-points) to 43 s (24 bands, 2,133 irreducible k-points) on 4 vCPUs (AMD EPYC), summing to 74 s.", "BoltzTraP2, band interpolation and Boltzmann transport (18 atoms, 24 bands, 5,744 irreducible k-points): 2.6 min on 32 vCPUs (AMD EPYC).", "Together these used 23 vCPU-hours."]}}